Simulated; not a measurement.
{"material": "amorphous In₇₃Al₁₃Sn₈Ga₆ oxide", "nominal_atomic_percent": {"Al": 5.12, "Ga": 2.36, "In": 28.74, "O": 60.63, "Sn": 3.15}, "how_its_cells_were_made": "The learned potential PET-MAD-S 1.6 cooled 6 melts of about 100 atoms (starting temperature 2900 to 3600 K) at 64 to 79 K/ps, with its pressure corrected to DFT's, to 45% of their starting temperature, and then to 300 K in a few ps. VASP, in r²SCAN+rVV10 without spin, then relaxed each glass's atoms and volume at 0 K. Springs kept the hot anions from pairing. So fast a quench leaves more disorder than a real glass has, and the composition may really crystallise or unmix.", "cells": 6, "density": {"method": "The volume that VASP's r²SCAN+rVV10 gave after the learned potential's quench.", "known_error": "It was 4% from the measured density (root mean square) in 45 oxide glasses and dense films.", "g_per_cm3": 6.39}, "thermal_conductivity": {"method": "Calculated by the harmonic theory of Allen and Feldman, in r²SCAN+rVV10 without spin, by our plane-wave PAW DFT code. That relaxed each cell's atoms again at its volume, to 0.003 eV/Å, and found its force constants by perturbation theory, at 500 eV and Γ. They were interpolated to 4×4×4 wavevectors, with the long-ranged forces of the Born charges. A mode's diffusivity sums its couplings to the others by the heat flux, and we gave that sum's delta function a Gaussian's standard deviation of 1 to 1.1 meV, which is four spacings of the lower half of the modes. The modes have Bose–Einstein statistics, and the structure is frozen at every temperature. Anharmonicity, the long free paths of sound waves, any electrons' heat and a film's interfaces are left out.", "known_error": "It usually reads low, and it failed its check on films. For about 55 bulk oxide glasses at room temperature, it gave a median 0.8 of the measured value, and 0.65 to 1.1 for eight in ten. About a quarter of those were measured as diffusivities, which we multiplied by our own heat capacities. For 19 oxide and nitride films the median was 0.8 too, but that range was 0.5 to 1.6, and it predicted the changes between one laboratory's films no better than assuming none. In–Zn and In–Ga–Zn oxides read 0.45 to 0.75, and no oxide of Hf or Zr could be checked. Other temperatures are nearly unchecked, and the cold values can be much lower still, as Si₃N₄'s was at 100 K.", "numerical_tests": "In tests on three to fourteen oxide cells each, other k-points, a higher cutoff or HSE06 moved the value at 300 K by under 2%. Twice the atoms moved Al₂O₃'s by 2%, and SiO₂'s by −1 ± 8%. VASP's force constants, with our own sum, agreed within 3% in two cells.", "cautions": ["Some of these results are doubtful; see the notes after them."], "at_300_k_w_per_m_k": 0.774, "its_standard_error_over_the_cells": 0.009, "by_cell_at_300_k_w_per_m_k": {"1": 0.782, "2": 0.812, "3": 0.762, "4": 0.759, "5": 0.749, "6": 0.777}, "thermal_diffusivity_at_300_k_mm2_per_s": 0.312, "by_temperature_w_per_m_k": {"100 K": 0.433, "150 K": 0.569, "200 K": 0.664, "250 K": 0.729, "300 K": 0.774, "400 K": 0.828, "500 K": 0.857, "600 K": 0.874}, "notes_on_the_results": {"cautions": ["In cell 1, the Bragg reflections are near or over our limit for a glass, so there may be some crystalline order."]}}, "minimum_thermal_conductivity": {"method": "Cahill and Pohl's formula, for comparison, with the speeds of sound from Voigt's averages of VASP's r²SCAN+rVV10 elastic constants. For those a learned potential proposed how the ions follow a strain.", "known_error": "For about 75 oxides and nitrides, the value at 300 K was a median 1.0 times the measured one, and 0.7 to 1.6 for eight in ten. Such cells' Young's moduli average about a fifth under the measured ones, so the speeds are probably a tenth low.", "longitudinal_and_transverse_speeds_km_per_s": [5.2, 2.62], "at_300_k_w_per_m_k": 0.94, "at_high_temperature_w_per_m_k": 1.1}, "thermodynamics": {"method": "Our harmonic sums over the same r²SCAN+rVV10 modes of our DFT code, at constant volume.", "known_error": "They weren't checked against measurements. They leave out anharmonicity, expansion, the glass transition and the configurational entropy.", "heat_capacity_j_per_g_k": {"100 K": 0.169, "150 K": 0.248, "200 K": 0.309, "250 K": 0.355, "300 K": 0.388, "400 K": 0.429, "500 K": 0.453, "600 K": 0.467}, "vibrational_entropy_at_300_k_j_per_k_and_mole_of_atoms": 21.0, "zero_point_energy_mev_per_atom": 65.2}, "vibrations": {"method": "Our sums over the same harmonic r²SCAN+rVV10 modes and Allen–Feldman diffusivities of our DFT code, with the cells pooled. A participation ratio is 1 where all atoms share a mode's energy equally.", "known_error": "They weren't checked against measurements. In four cells of various glasses, VASP's wavenumbers agreed within about 5 cm⁻¹ (root mean square). So small a cell describes the lowest band poorly, and overstates a localised mode's participation ratio.", "columns": ["per cent of the modes", "their mean diffusivity in mm²/s", "per cent of the conductivity at 300 K", "their mean participation ratio at Γ", "per cent of the infrared intensity at Γ, by the Born charges of every cell"], "by_wavenumber_per_cm": {"0 to 50": [1.6, 0.904, 6.1, 0.16, 0.2], "50 to 100": [8.8, 0.48, 17.3, 0.26, 1.2], "100 to 150": [11.5, 0.417, 19.3, 0.3, 2.5], "150 to 200": [9.6, 0.371, 14.0, 0.35, 4.8], "200 to 250": [8.4, 0.283, 8.9, 0.38, 5.8], "250 to 300": [6.9, 0.209, 5.2, 0.35, 7.0], "300 to 350": [6.9, 0.221, 5.2, 0.31, 9.5], "350 to 400": [6.4, 0.23, 4.7, 0.28, 9.8], "400 to 450": [6.6, 0.254, 5.0, 0.29, 13.3], "450 to 500": [6.6, 0.26, 4.7, 0.28, 13.1], "500 to 550": [6.4, 0.24, 3.9, 0.26, 8.4], "550 to 600": [5.7, 0.2, 2.6, 0.23, 6.1], "600 to 650": [4.9, 0.148, 1.5, 0.16, 5.0], "650 to 700": [4.1, 0.124, 0.9, 0.12, 4.6], "700 to 750": [2.6, 0.089, 0.4, 0.08, 2.9], "750 to 800": [2.0, 0.061, 0.2, 0.06, 3.0], "800 to 850": [0.9, 0.055, 0.1, 0.04, 1.8], "850 to 900": [0.2, 0.017, 0.0, 0.02, 0.5], "900 to 950": [0.2, 0.012, 0.0, 0.02, 0.5]}}, "dielectric_response": {"method": "Perturbation theory in r²SCAN+rVV10 by our DFT code, on a shifted 2×2×2 mesh, with the ions' part from the harmonic modes at Γ. One soft mode can dominate that part in a cell, so these are medians over every cell.", "known_error": "These weren't themselves checked against measurements. In 356 oxide cells both constants were a median 2% above those of a method in VASP, whose static constant erred by about 25% against measured oxides. That one was 1.6 to 1.8 times too high for five of nine films with much La or Zr, and only 0.4 to 0.6 of the four highest measured constants, those of Nb₂O₅, SrTa₂O₆, LaLuO₃ and a bismuth borate.", "electronic_dielectric_constant": 4.19, "static_dielectric_constant": 14.8, "mean_born_charges_e": {"Al": 2.8, "Ga": 2.92, "In": 3.26, "O": -2.1, "Sn": 3.98}}, "run_times": ["r²SCAN+rVV10 relaxation, perturbation theory with a field and Allen–Feldman sums in our DFT code, 6 runs (99 to 102 atoms): 520 to 709 s each on 16 vCPUs (AMD EPYC)."]}